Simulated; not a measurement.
{"material": "amorphous SiO₂/largely crystalline HfO₂ with an oxide layer of 50% Ga and 50% In, at 10.9×10¹⁴ cations/cm²", "family": "thinner and thicker dipole layers between amorphous silica and largely crystalline hafnia", "design": {"dopant": "In", "codopant": "Ga", "share": 50, "cations": 12}, "added_cations_1e14_per_cm2": {"Ga": 5.44, "In": 5.44}, "method": "Learned potentials made this structure. NEP89 quenched the two films, and PET-MAD relaxed them, and then, with every mass set to 25 u, melted the middle of the stack at 5000 K, held it at 3200 K for 4.5 ps, cooled it to 1400 K in 9 ps and then to 100 K, and relaxed it. r²SCAN at 500 eV (PAW, Γ point, dipole correction) then relaxed it for up to 12 steps, towards 0.12 eV/Å. Atoms tagged 0 stayed where the potentials put them, and those tagged 2 moved as one body. The undoped stacks' and crystalline oxides' values were calculated beforehand in the DFT code, with the same PAW files. A threshold shift is the vacuum step of a blank, which is the same stack with a layer of HfO₂, less this stack's. The blank's layer has as many cations as this one. What HSE06 adds to the blank is taken from a blank with eight. No cell was tested for whether bonds still join the silica to the hafnia.", "check_against_measurements": "At this dose the method failed its check. With La, Al and Y, mean shifts from the blank were 0.37 V off, where predicting no shift gives 0.29, though the three came out in the measured order. From the stack with no layer, which wasn't the check's zero, they were 0.20 V off. The measured values were interpolated or scaled from other doses, and the other elements and quantities are unchecked at this one. No measured shift was compared for Ga. No measured shift was compared for In.", "limits": "There is no silicon channel, gate metal or fixed charge, and the layer was put at the interface by hand. The potentials have no explicit long-range electrostatics. PET-MAD's energies favour large dipoles more than r²SCAN's do, so it probably exaggerates differences between layers. The slab's free faces can set its gap. The melt's height is fixed by an assumed volume for each oxide, which the added thickness mostly repeats.", "note": "This is one small glass. Its step scatters from glass to glass by 0.6 to 1.2 V, depending on the layer, so only the mean of many is a prediction. A state's shares are as the DFT code divides it among the atoms, and another division would give other shares.", "zero_of_the_shifts": "The blank only adds HfO₂ to HfO₂, which should shift nothing, yet its vacuum step lies 0.41 ± 0.05 V from that of the stack with no layer, for an unknown cause. So the zero of these shifts is unsure by about that much, and those from the blank were mostly more negative than the measured ones. This layer's mean shift is negative from the blank and positive from the stack with no layer, so the calculation doesn't show which way it moves a threshold.", "threshold_shift_of_all_cells_V": {"mean": -0.045, "standard_error": 0.074, "cells": 126, "mean_from_the_stack_with_no_layer": 0.359}, "r2SCAN": {"vacuum_step_hafnia_less_silica_eV": -0.557, "slab_gap_eV": 2.432, "highest_filled_state_shares": {"O": 0.95, "Si": 0.0, "Hf": 0.05, "In": 0.0, "Ga": 0.0}, "lowest_empty_state_shares": {"O": 0.55, "Si": 0.02, "Hf": 0.03, "In": 0.31, "Ga": 0.08}, "threshold_shift_V": -1.426, "largest_force_left_eV_per_angstrom": 0.664, "dopants": {"Ga": {"effective_coordination_number": 4.24, "oxygen_bond_angstrom": 1.891, "share_of_its_oxygens_on_Si": 0.05, "share_of_its_oxygens_on_Hf": 0.8}, "In": {"effective_coordination_number": 4.64, "oxygen_bond_angstrom": 2.127, "share_of_its_oxygens_on_Si": 0.4, "share_of_its_oxygens_on_Hf": 0.56}}, "Si_O_Si_bridges": 43, "oxygens_on_one_Si": 10, "O_O_bonds": 0}, "structure_from_the_learned_potentials": {"cell_angstrom": [10.5, 10.5, 30.0], "elements": "O Si O O O O O O O O O O O Si Si Si O O Si Si O O O O Si Si O Si Si O Si O Si O O O O Si O Si Si O O O Si O O O O O Si O O O O O O O Si O Si O Si O O Si Si Si Si O O O Hf O O Hf Hf O O O O O O O O O O O O Hf O O O Hf O Hf O O O O O O Hf O Hf O O Hf Hf Hf O O Hf O O O Hf Hf O O O O Hf O Hf Hf O Hf O Hf O Hf O O Hf Hf O O O Hf O O O Hf In O O O Ga O O In Ga O O Ga In O O In O In O O Ga O O O O O In O Ga Ga", "tags": "011001110001000011001101111100011001001110000010100101100001111000110011111211222221112122211112112122211122112122221122112121221122211222111212111111111111111111111111111111", "positions_angstrom": [[9.02, 7.674, 6.109], [8.268, 8.146, 12.221], [3.323, 6.812, 10.881], [6.569, 7.898, 8.719], [5.704, 0.952, 7.76], [3.028, 0.59, 12.726], [7.688, 6.574, 12.415], [2.62, 1.879, 9.565], [7.184, 9.766, 6.171], [5.627, 4.313, 5.543], [6.888, 3.154, 7.427], [2.665, 6.544, 13.531], [9.786, 10.264, 6.068], [10.114, 6.482, 6.447], [3.222, 9.884, 6.389], [6.782, 3.162, 5.799], [8.414, 1.28, 19.508], [1.627, 0.828, 17.734], [4.653, 4.762, 6.808], [9.652, 3.538, 6.083], [5.804, 6.146, 10.473], [0.925, 6.028, 10.629], [3.261, 10.345, 7.941], [5.87, 2.315, 9.802], [6.309, 5.81, 11.949], [2.312, 6.139, 9.789], [2.145, 9.949, 10.352], [2.244, 1.908, 16.644], [9.175, 4.836, 8.705], [6.327, 1.685, 5.309], [5.993, 0.391, 6.236], [7.086, 10.394, 10.015], [3.319, 10.113, 11.501], [0.166, 2.249, 5.942], [3.303, 5.57, 6.384], [6.07, 1.596, 12.152], [5.41, 5.811, 7.774], [2.508, 6.942, 6.801], [4.633, 10.497, 10.643], [5.261, 3.049, 12.468], [7.656, 8.981, 9.388], [2.224, 7.022, 8.393], [3.272, 8.268, 6.308], [9.987, 6.098, 8.039], [8.67, 9.215, 6.599], [1.891, 0.118, 5.768], [8.456, 8.279, 10.624], [4.352, 3.371, 7.645], [4.776, 3.265, 13.958], [10.084, 5.055, 5.637], [0.534, 0.724, 6.471], [9.658, 4.267, 10.122], [1.067, 7.062, 6.089], [1.372, 3.468, 11.31], [6.193, 4.816, 15.975], [8.748, 9.251, 8.221], [8.274, 3.358, 5.227], [9.363, 3.619, 7.666], [5.638, 2.512, 8.234], [4.006, 3.23, 11.441], [5.968, 0.9, 10.647], [6.392, 4.236, 12.187], [0.258, 4.654, 11.244], [4.597, 10.316, 5.669], [0.81, 0.624, 8.101], [6.348, 6.304, 8.974], [2.726, 3.247, 10.444], [3.646, 7.136, 12.424], [2.168, 0.381, 8.99], [7.698, 5.417, 8.969], [7.243, 9.243, 12.744], [2.818, 4.608, 9.501], [3.58, 10.284, 14.54], [6.493, 7.431, 17.161], [7.246, 5.936, 20.736], [1.926, 0.784, 24.34], [1.927, 9.817, 20.621], [4.652, 5.559, 19.035], [3.675, 7.183, 24.772], [3.675, 9.99, 24.712], [7.174, 9.992, 24.72], [7.177, 1.933, 24.77], [3.675, 4.74, 24.717], [7.436, 9.714, 16.396], [5.357, 2.774, 19.47], [3.723, 3.731, 21.126], [8.915, 4.787, 22.764], [8.124, 6.993, 15.181], [8.924, 7.508, 22.956], [8.924, 0.786, 24.342], [5.424, 10.035, 22.759], [8.772, 9.151, 18.729], [2.342, 1.26, 15.19], [8.499, 7.893, 17.091], [2.872, 7.296, 16.753], [1.926, 6.035, 24.344], [9.818, 3.794, 18.74], [7.295, 3.337, 21.113], [8.914, 10.036, 22.758], [0.596, 6.036, 15.512], [7.173, 4.743, 24.726], [5.424, 4.787, 22.763], [5.426, 0.785, 24.344], [3.644, 9.951, 16.631], [5.611, 4.68, 20.485], [4.725, 8.438, 18.92], [3.675, 1.931, 24.77], [0.176, 3.371, 23.244], [0.178, 1.974, 18.806], [1.954, 4.59, 20.615], [1.923, 4.782, 22.762], [0.095, 3.927, 21.154], [3.677, 8.62, 23.241], [1.926, 2.256, 22.953], [5.425, 7.508, 22.959], [1.923, 10.031, 22.757], [3.209, 6.901, 18.86], [8.668, 4.619, 20.534], [0.173, 9.99, 24.71], [0.176, 7.183, 24.77], [6.16, 0.062, 18.578], [2.638, 6.402, 20.655], [0.176, 8.62, 23.24], [1.784, 9.014, 14.761], [7.175, 3.376, 23.247], [9.048, 9.921, 20.63], [7.177, 7.184, 24.773], [3.676, 3.372, 23.244], [0.32, 0.648, 20.291], [5.26, 9.731, 20.406], [0.177, 1.931, 24.769], [8.924, 6.037, 24.347], [5.428, 2.258, 22.958], [3.65, 8.817, 21.198], [0.288, 4.871, 17.244], [5.426, 6.036, 24.348], [8.925, 2.26, 22.956], [0.174, 4.741, 24.715], [1.601, 5.484, 18.549], [5.411, 9.201, 17.173], [1.896, 8.641, 19.029], [1.925, 7.505, 22.954], [5.304, 0.814, 14.992], [7.175, 8.625, 23.244], [10.266, 9.676, 14.502], [0.118, 8.789, 21.14], [9.579, 1.137, 17.217], [7.318, 4.248, 18.786], [8.844, 2.17, 15.898], [3.712, 2.417, 17.214], [1.107, 3.082, 16.743], [9.546, 6.035, 14.089], [8.031, 0.216, 17.885], [9.031, 4.006, 15.924], [10.1, 4.795, 12.68], [2.063, 7.101, 15.135], [5.998, 6.741, 15.156], [9.063, 6.062, 17.657], [5.226, 8.68, 14.997], [1.702, 9.27, 17.103], [10.217, 8.806, 16.382], [6.964, 10.325, 14.397], [1.959, 2.859, 19.384], [5.148, 6.523, 12.905], [7.022, 2.403, 18.924], [3.685, 8.775, 12.451], [7.156, 9.219, 21.037], [8.908, 0.844, 14.504], [7.138, 2.157, 16.911], [3.616, 0.552, 20.064], [5.334, 2.805, 15.856], [9.66, 8.166, 13.11], [3.66, 2.2, 19.246], [7.688, 4.817, 17.076]]}, "structure_after_r2SCAN": {"cell_angstrom": [10.5, 10.5, 30.0], "elements": "O Si O O O O O O O O O O O Si Si Si O O Si Si O O O O Si Si O Si Si O Si O Si O O O O Si O Si Si O O O Si O O O O O Si O O O O O O O Si O Si O Si O O Si Si Si Si O O O Hf O O Hf Hf O O O O O O O O O O O O Hf O O O Hf O Hf O O O O O O Hf O Hf O O Hf Hf Hf O O Hf O O O Hf Hf O O O O Hf O Hf Hf O Hf O Hf O Hf O O Hf Hf O O O Hf O O O Hf In O O O Ga O O In Ga O O Ga In O O In O In O O Ga O O O O O In O Ga Ga", "tags": "011001110001000011001101111100011001001110000010100101100001111000110011111211222221112122211112112122211122112122221122112121221122211222111212111111111111111111111111111111", "positions_angstrom": [[9.02, 7.674, 6.109], [7.949, 8.204, 12.25], [3.239, 6.769, 10.828], [6.569, 7.898, 8.719], [5.704, 0.952, 7.76], [2.876, 0.577, 12.669], [7.496, 6.559, 12.308], [2.584, 1.868, 9.575], [7.184, 9.766, 6.171], [5.627, 4.313, 5.543], [6.888, 3.154, 7.427], [2.441, 6.4, 13.444], [9.786, 10.264, 6.068], [10.114, 6.482, 6.447], [3.222, 9.884, 6.389], [6.782, 3.162, 5.799], [7.772, 1.216, 19.256], [0.893, 0.692, 17.585], [4.653, 4.762, 6.808], [9.652, 3.538, 6.083], [5.693, 6.048, 10.411], [0.838, 6.026, 10.596], [3.261, 10.345, 7.941], [5.826, 2.286, 9.808], [6.113, 5.784, 11.924], [2.221, 6.111, 9.757], [2.065, 9.92, 10.302], [1.389, 1.694, 16.364], [9.175, 4.836, 8.705], [6.327, 1.685, 5.309], [5.993, 0.391, 6.236], [7.025, 10.404, 9.961], [3.202, 10.082, 11.468], [0.166, 2.249, 5.942], [3.303, 5.57, 6.384], [5.962, 1.539, 12.154], [5.41, 5.811, 7.774], [2.508, 6.942, 6.801], [4.553, 10.45, 10.649], [5.117, 3.003, 12.448], [7.637, 8.989, 9.382], [2.224, 7.022, 8.393], [3.272, 8.268, 6.308], [9.987, 6.098, 8.039], [8.67, 9.215, 6.599], [1.891, 0.118, 5.768], [8.34, 8.324, 10.67], [4.352, 3.371, 7.645], [4.548, 3.027, 13.899], [10.084, 5.055, 5.637], [0.534, 0.724, 6.471], [9.629, 4.225, 10.106], [1.067, 7.062, 6.089], [1.312, 3.482, 11.336], [5.536, 4.696, 15.906], [8.748, 9.251, 8.221], [8.274, 3.358, 5.227], [9.363, 3.619, 7.666], [5.638, 2.512, 8.234], [3.949, 3.252, 11.358], [5.891, 0.852, 10.621], [6.236, 4.221, 12.271], [0.182, 4.664, 11.254], [4.597, 10.316, 5.669], [0.81, 0.624, 8.101], [6.348, 6.304, 8.974], [2.629, 3.253, 10.424], [3.42, 7.076, 12.39], [2.168, 0.381, 8.99], [7.698, 5.417, 8.969], [6.709, 9.15, 12.639], [2.684, 4.575, 9.438], [3.007, 9.986, 14.413], [5.912, 7.511, 16.979], [6.465, 5.782, 20.485], [1.136, 0.585, 24.003], [1.172, 9.706, 20.33], [4.153, 5.532, 18.482], [2.885, 6.984, 24.435], [2.885, 9.791, 24.376], [6.384, 9.793, 24.383], [6.387, 1.734, 24.434], [2.886, 4.541, 24.381], [6.865, 9.675, 16.024], [4.563, 2.814, 18.83], [2.975, 3.394, 20.731], [8.125, 4.588, 22.427], [7.443, 6.795, 14.993], [8.134, 7.309, 22.619], [8.134, 0.587, 24.006], [4.634, 9.836, 22.422], [8.072, 9.117, 18.413], [1.239, 0.828, 14.972], [7.925, 7.863, 16.764], [2.226, 7.141, 16.6], [1.136, 5.836, 24.008], [9.096, 3.715, 18.406], [6.436, 3.156, 20.746], [8.124, 9.837, 22.421], [0.065, 5.928, 15.363], [6.383, 4.544, 24.389], [4.634, 4.588, 22.426], [4.636, 0.586, 24.007], [2.949, 9.934, 16.485], [4.81, 4.651, 20.095], [4.056, 8.446, 18.586], [2.885, 1.732, 24.433], [-0.614, 3.172, 22.907], [-0.571, 1.878, 18.61], [1.248, 4.45, 20.323], [1.133, 4.583, 22.425], [-0.667, 3.719, 20.804], [2.887, 8.422, 22.904], [1.136, 2.057, 22.616], [4.636, 7.309, 22.622], [1.133, 9.832, 22.42], [2.674, 6.83, 18.66], [7.891, 4.472, 20.238], [-0.617, 9.791, 24.373], [-0.614, 6.984, 24.433], [5.525, 0.123, 18.33], [2.528, 6.011, 20.486], [-0.614, 8.421, 22.903], [1.314, 8.783, 14.492], [6.385, 3.177, 22.91], [8.298, 9.809, 20.312], [6.387, 6.985, 24.436], [2.886, 3.173, 22.907], [-0.401, 0.535, 20.078], [4.523, 9.637, 20.134], [-0.613, 1.732, 24.432], [8.134, 5.838, 24.01], [4.638, 2.059, 22.621], [2.9, 8.658, 20.853], [-0.309, 4.808, 17.076], [4.636, 5.837, 24.011], [8.136, 2.061, 22.619], [-0.616, 4.542, 24.378], [0.905, 5.463, 18.474], [4.817, 9.257, 16.851], [1.186, 8.415, 18.846], [1.135, 7.306, 22.618], [4.749, 0.512, 15.07], [6.385, 8.426, 22.907], [9.958, 9.946, 14.423], [-0.657, 8.633, 20.808], [8.954, 1.069, 16.948], [6.652, 4.121, 18.541], [8.317, 2.218, 15.668], [2.865, 2.259, 16.792], [0.321, 2.943, 16.426], [8.908, 5.722, 14.075], [7.379, 0.207, 17.536], [8.402, 4.05, 15.596], [9.987, 4.873, 12.651], [1.533, 6.952, 14.91], [5.302, 6.583, 15.145], [8.463, 6.021, 17.425], [4.334, 8.402, 14.915], [1.087, 9.091, 16.937], [9.653, 8.784, 16.14], [6.527, 10.588, 14.069], [1.204, 2.806, 19.044], [4.925, 6.481, 12.838], [6.283, 2.262, 18.787], [3.401, 8.721, 12.411], [6.402, 9.085, 20.709], [8.441, 0.997, 14.244], [6.604, 2.074, 16.667], [2.886, 0.468, 19.837], [4.703, 2.645, 15.886], [9.226, 8.353, 13.211], [2.901, 2.125, 19.072], [7.099, 4.748, 16.881]]}, "run_times": ["melt and quench of 2 cells with the learned potential PET-MAD, 64 runs (174 atoms): 2,272 to 5,808 s each on 4 vCPUs (AMD EPYC, Intel Xeon).", "r²SCAN relaxation, 127 runs (174 atoms): 98 to 1,355 s each on 16 vCPUs (AMD EPYC, Intel Xeon).", "HSE06 single point, 4 runs (174 atoms): 565 to 763 s each on 16 vCPUs (AMD EPYC)."]}